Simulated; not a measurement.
{"formula": "CsVPS5", "space_group": "P-1", "property": "band gap", "method": {"name": "HSE06, without phonons or spin–orbit coupling", "program": "dft", "known_error": "In our tests on 44 magnetic insulators of 3d metals, HSE06 missed the measured gap, mostly an edge of absorption, by 0.7 eV on average, and was usually too wide."}, "notes": ["The least direct gap is taken within one spin.", "HSE06 can open a false gap in a magnetic chalcogenide, pnictide or intermetallic compound of V, Cr, Fe, Co or Ni that is really a metal, or make a real gap far too wide: in one of our tests three times the measured one.", "Coordinates of k are in the reciprocal axes of the conventional cell.", "The remaining notes are on the crystal's structure and ground state.", "r²SCAN+rVV10 can choose the wrong magnetic order, or give one to a crystal that really has none."], "caution": "The crystal's structure or ground state is in some doubt; see the notes after the results.", "values": {"band_gap_eV": 1.49, "gap_type": "indirect", "valence_top_at": "zone-boundary point k = (0, 0.5, 0)", "conduction_bottom_at": "zone-boundary point k = (0.5, 0.5, −0.5)", "least_direct_gap_eV": 1.59, "least_direct_gap_at": "zone-boundary point k = (0, 0, 0.5)"}, "structure": {"cell": {"a": 6.985, "b": 6.84, "c": 9.088, "alpha": 100.77, "beta": 104.6, "gamma": 92.54}, "sites": [["Cs", "2i", 0.1853, 0.2369, 0.5019], ["V", "2i", 0.2114, 0.9996, 0.0007], ["P", "2i", 0.4019, 0.7901, 0.7314], ["S", "2i", 0.0333, 0.8445, 0.1256], ["S", "2i", 0.193, 0.6824, 0.828], ["S", "2i", 0.3195, 0.7373, 0.5014], ["S", "2i", 0.3346, 0.3159, 0.1715], ["S", "2i", 0.452, 0.089, 0.8408]], "relaxed_in": "r²SCAN+rVV10", "starting_structure": "a guess, made by putting other elements into another crystal's structure, and relaxing or resizing it with learned potentials"}, "ground_state": {"method": "r²SCAN+rVV10", "program": "dft", "energy_above_hull_meV_per_atom": 7, "band_gap_eV": 0.21, "magnetic_order": "ferromagnetic", "kind_of_order_is_decided_in_this_method": false}, "notes_on_the_results": {"notes": ["Both edges belong to the majority spin.", "The remaining notes are on the crystal's structure and ground state.", "The crystal's relaxation moved far from the starting structure.", "The magnetic order is undecided, since the lowest states are too close to rank with confidence.", "Calculated moments can open a gap as narrow as this crystal's in one that is really a metal, as r²SCAN's do in TaSe₂, though a real gap may also be wider."]}, "run_times": {"this_property": ["HSE06 single point with band energies (16 atoms, 18 k-points, bands at 8 k-points, spin-polarised): 43 s on 16 vCPUs (AMD EPYC)."]}}